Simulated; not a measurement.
{"fragment": "SiH2SiH2", "formula": "Si2H4", "face": "HfSi(210)", "about": "Part of a network of reactions for the thermal atomic layer deposition of HfSi on itself. The slab was cut from the crystal at rev-vdW-DF2's lattice (a = 6.878, b = 3.778, c = 5.234 Å), and is 6.0 Å thick, with its lowest 42% of atoms held and Si outermost. In rev-vdW-DF2 it had the lowest surface energy of 39 endings of 9 low-index faces that aren't polar, each in its smallest cell, at chemical potentials midway between those of the film's equilibria with its two neighbouring solids. In rev-vdW-DF2's tests of this slab with Cl, CO and an adatom, a finer k-mesh than the energies' moved an energy of adsorption by up to 0.004 eV (0.2%), a wider cell (where the site was the same) by 0.009 eV (0.5%), and more held layers by 0.07 eV (4.1%), where the percentages are of those energies' mean size.", "method": "Plane-wave PAW DFT. rev-vdW-DF2 made the structures and vibrations, from starts that learned potentials proposed, and r²SCAN+rVV10, optB88-vdW and RPBE are single points on those structures. optB88-vdW is close kin to rev-vdW-DF2, so their agreement shows little, and RPBE has no dispersion, so it binds large fragments too weakly. A star marks what is adsorbed. Each fragment is alone in its cell on a clean face, where a film that grows is crowded and rough. Energies are electronic, with no zero-point energy unless they say so. The slab is Hf24Si24, with its lowest 20 atoms held, in a cell of 1.07 nm² by 22.5 Å, with a dipole correction. Its k-mesh is 2×2 shifted for structures and 3×3 for energies, which are extrapolated from a Gaussian smearing of 0.2 eV. Each energy had a search for lower electronic states. rev-vdW-DF2's also tested for a magnet, and the other methods have spin only where it found one. Free molecules and solids were relaxed in rev-vdW-DF2 too, in cells and meshes of their own, and each method has one cutoff for them and the slab. Atoms count as bonded within 1.22 times the sum of their covalent radii plus 0.1 Å, and hollows of different stacking aren't told apart. Wavenumbers are with the slab held still, so by the reduced mass the stretch of a bond to one of its atoms is too low, by up to about half where that atom is much the lighter.", "search": "The learned potential PET-MAD relaxed 40 starts, which were made by docking it at random sites. It then tried 16 changes to the lowest. Another learned potential relaxed 96 more starts. DFT relaxed 5 of the proposed structures.", "known_errors": ["Against 9 binding energies of H, O and small molecules on Ru, Rh and Ir, derived from measurements, the mean absolute error was 0.33 eV (29% of the mean size) in rev-vdW-DF2, 0.49 (43%) in r²SCAN+rVV10, 0.33 (29%) in optB88-vdW and 0.29 (25%) in RPBE. In rev-vdW-DF2, all of them were too strong. RPBE's error is mostly that of NH₃ and two alkanes, which it binds too weakly or not at all. In rev-vdW-DF2, 7 differences between them of over 0.2 eV (0.61 on average) were 25% off, and 100% had the right sign. So rev-vdW-DF2 missed our pass mark (0.2 eV and 25%, with differences under 50% off and 85% right in sign). Trends between faces are barely tested. No measured case had a halogen, a precursor or a large ligand, or was on Mo or a compound.", "A random 75 early fragments were searched again, about three times as hard and from another seed. In rev-vdW-DF2 that found a state over 0.1 eV lower (3% of a mean formation energy) in 6 of them, by at most 0.8 eV. The larger ones among them had had about 50 to 65 starts on PET-MAD, where later ones have 112."], "first_starts_that_became_something_else_on_PET-MAD": {"2 SiH2*": 2}, "formation_energy_eV": {"reaction": "2 SiH4(g) → SiH2SiH2* + 2 H2(g)", "rev-vdW-DF2": -1.72, "r²SCAN+rVV10": -1.81, "optB88-vdW": -1.48, "RPBE": -0.83, "range": "0.98 eV, 67% of their mean size (0.33 eV without RPBE)", "signs": "agree"}, "in_rev-vdW-DF2": {"bonded": "Si to 2 Hf and 1 Si (×2); H to 1 Hf (×2)", "bonds_to_the_slab_Å": {"Si1–Si(s)": [2.37], "Si1–Hf(s)": [2.71, 2.77], "H2–Hf(s)": [2.11], "Si4–Si(s)": [2.42], "Si4–Hf(s)": [2.7, 2.78], "H5–Hf(s)": [2.12]}, "own_bonds_Å": {"Si1–H2": 1.6, "Si1–H3": 1.5, "Si1–Si4": 2.56, "Si4–H5": 1.59, "Si4–H6": 1.5}, "bader_charge_e": -0.74, "bader_charges_e": {"Si1": 0.9, "H2": -0.65, "H3": -0.62, "Si4": 0.9, "H5": -0.66, "H6": -0.61}, "work_function_eV": {"clean": 4.4, "with_it": 4.23}, "d_band_centre_of_the_bonded_atoms_when_clean_eV": 1.4, "largest_move_of_a_slab_atom_Å": 0.14, "wavenumbers_cm-1": "162 179 189 247 278 314 469 484 498 523 621 633 1118 1139 1556 1624 2116 2126", "poses_and_their_eV_above_it_on_the_structures_mesh": [["Si to 2 Hf and 1 Si (×2); H to 1 Hf (×2)", 0.0], ["Si to 2 Hf and 1 Si (×2); H to 1 Hf (×2)", 0.04], ["Si to 2 Hf (×2); H to 1 Hf (×2)", 0.39], ["Si to 3 Hf and 1 Si; H to 1 Hf (×2); Si to 2 Hf and 1 Si", 0.41], ["Si to 2 Hf and 1 Si; H to 1 Hf (×2); Si to 1 Hf and 1 Si", 0.6]], "structure_Å": "Si1 0.00 0.00 1.50; H2 -1.59 -0.09 1.60; H3 0.34 0.49 2.87; Si4 1.22 -2.25 1.49; H5 0.31 -3.54 1.64; H6 1.83 -2.21 2.86; Hf(s) 1.04 -0.90 -0.84; Hf(s) -1.97 0.51 -0.39; Si(s) 0.45 1.71 -0.08; Hf(s) 0.41 -4.14 -0.39; Si(s) 2.92 -3.09 -0.02"}, "run_times": ["a search for a fragment's poses with the learned potential PET-MAD (54 atoms): 113 s on 16 vCPUs (Intel Xeon).", "relaxations with a learned potential, and not DFT (54 atoms): 13 s on one shared H100.", "rev-vdW-DF2 relaxation of a slab, 6 runs (48 to 54 atoms): 55 to 192 s each on 16 vCPUs (Intel Xeon).", "rev-vdW-DF2 single point on a slab, with a search for lower electronic states, 3 runs (48 to 54 atoms): 25 to 598 s each on 16 vCPUs (Intel Xeon).", "r²SCAN+rVV10 single point on a slab, with a search for lower electronic states, 2 runs (48 to 54 atoms): 90 to 177 s each on 16 vCPUs (AMD EPYC, Intel Xeon).", "optB88-vdW single point on a slab, with a search for lower electronic states, 2 runs (48 to 54 atoms): 50 to 78 s each on 16 vCPUs (AMD EPYC).", "RPBE single point on a slab, with a search for lower electronic states, 2 runs (48 to 54 atoms): 24 to 26 s each on 16 vCPUs (AMD EPYC).", "rev-vdW-DF2 force constants of an adsorbate by finite differences in the DFT code (54 atoms): 508 s on 16 vCPUs (AMD EPYC)."]}